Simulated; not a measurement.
{"formula": "Ni5SiSe2", "space_group": "I4/mmm", "property": "band gap", "method": {"name": "HSE06, without phonons or spin–orbit coupling", "program": "dft", "known_error": "In our tests HSE06 left no gap in two magnets that are measured to have one of about 1 eV or more."}, "notes": ["The calculation keeps the crystal's symmetry, so it could miss a gap that needs orbitals or charges to order, or atoms to pair."], "caution": "The crystal's structure or ground state is in some doubt; see the notes after the results.", "structure": {"cell": {"a": 3.54, "c": 17.82}, "sites": [["Ni", "2a", 0, 0, 0], ["Ni", "8g", 0, 0.5, 0.0935], ["Si", "2b", 0, 0, 0.5], ["Se", "4e", 0, 0, 0.1777]], "relaxed_in": "r²SCAN+rVV10", "starting_structure": "a guess, made by putting other elements into another crystal's structure, and relaxing or resizing it with learned potentials"}, "values": {"band_gap_eV": 0.0, "sizes_of_the_largest_moments_within_atomic_spheres_μB": {"Ni": 0.55}}, "ground_state": {"method": "r²SCAN+rVV10", "program": "dft", "energy_above_hull_meV_per_atom": 0, "band_gap_eV": 0.0, "magnetic_order": "antiferromagnetic", "kind_of_order_is_decided_in_this_method": false}, "notes_on_the_results": {"notes": ["The remaining notes are on the crystal's structure and ground state.", "The magnetic order is undecided, since the lowest states are too close to rank with confidence. Only some starts reach its moments, and DFT often gives such a metal moments that the real one lacks, so this one's may not be real."]}, "run_times": {"this_property": ["HSE06 single point with band energies, unfinished (8 atoms, 144 k-points, bands at 6 k-points, spin-polarised): 5.0 h on 16 vCPUs (AMD EPYC).", "PBEsol+U single point, 2 runs (8 atoms, 25 k-points, spin-polarised): 10 to 40 s each on 4 vCPUs (AMD EPYC).", "PBEsol+U search for the lowest filling of the orbitals (8 atoms, 25 k-points, spin-polarised, light settings): 33 s on 4 vCPUs (AMD EPYC).", "PBEsol+U single point (8 atoms, 25 k-points, spin-polarised): 8 s on 4 vCPUs (AMD EPYC).", "HSE06 single point with band energies (8 atoms, 144 k-points, bands at 6 k-points, spin-polarised): 1.8 min on 16 vCPUs (AMD EPYC).", "Together these used 81 vCPU-hours."]}}